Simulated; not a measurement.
{"material": "amorphous SiO₂/largely crystalline HfO₂ with an oxide layer of 50% Ba and 50% Sr", "family": "dipole layers between amorphous silica and largely crystalline hafnia", "design": {"dopant": "Ba", "codopant": "Sr", "share": 50}, "added_cations_1e14_per_cm2": {"Ba": 3.63, "Sr": 3.63}, "method": "Learned potentials made this structure. NEP89 quenched the two films, and PET-MAD relaxed them, and then, with every mass set to 25 u, melted the middle of the stack at 5000 K, held it at 3200 K for 4.5 ps, cooled it to 1400 K in 9 ps and then to 100 K, and relaxed it. r²SCAN at 500 eV (PAW, Γ point, dipole correction) then relaxed it for up to 12 steps, towards 0.12 eV/Å. Atoms tagged 0 stayed where the potentials put them, and those tagged 2 moved as one body. The undoped stacks' and crystalline oxides' values were calculated beforehand in the DFT code, with the same PAW files. A threshold shift is the vacuum step of a blank, which is the same stack with a layer of HfO₂, less this stack's.", "check_against_measurements": "This method missed its check: for six elements, differences between mean shifts were 0.32 V off, where 0.25 was allowed and predicting no change gives 0.44. That supports a large change's direction, and not its size. The other quantities are unchecked. No measured shift was compared for Ba. Measured with Sr alone, in other stacks: the most negative of five caps of unknown dose (Kirsch et al., Applied Physics Letters, 2008), whose shifts were 0.25 to 0.6 V in size (Sivasubramani et al., VLSI Symposium 2007).", "limits": "There is no silicon channel, gate metal or fixed charge, and the layer was put at the interface by hand. The potentials have no explicit long-range electrostatics. PET-MAD's energies favour large dipoles more than r²SCAN's do, so it probably exaggerates differences between layers. The slab's free faces can set its gap. The melt's height is fixed by an assumed volume for each oxide, which the added thickness mostly repeats.", "note": "This is one small glass. Its step scatters from glass to glass by 0.6 to 1.2 V, depending on the layer, so only the mean of many is a prediction. A state's shares are as the DFT code divides it among the atoms, and another division would give other shares.", "zero_of_the_shifts": "The blank only adds HfO₂ to HfO₂, which should shift nothing, yet its vacuum step lies 0.26 ± 0.05 V from that of the stack with no layer, for an unknown cause. So the zero of these shifts is unsure by about that much, and those from the blank were mostly more negative than the measured ones.", "threshold_shift_of_all_cells_V": {"mean": -1.174, "standard_error": 0.09, "cells": 127, "mean_from_the_stack_with_no_layer": -0.912}, "r2SCAN": {"vacuum_step_hafnia_less_silica_eV": -2.349, "slab_gap_eV": 2.858, "highest_filled_state_shares": {"O": 0.94, "Si": 0.01, "Hf": 0.01, "Sr": 0.02, "Ba": 0.02}, "lowest_empty_state_shares": {"O": 0.39, "Si": 0.0, "Hf": 0.61, "Sr": 0.0, "Ba": 0.0}, "threshold_shift_V": 0.8, "largest_force_left_eV_per_angstrom": 0.096, "dopants": {"Ba": {"effective_coordination_number": 4.66, "oxygen_bond_angstrom": 2.632, "share_of_its_oxygens_on_Si": 0.69, "share_of_its_oxygens_on_Hf": 0.38}, "Sr": {"effective_coordination_number": 6.01, "oxygen_bond_angstrom": 2.538, "share_of_its_oxygens_on_Si": 0.68, "share_of_its_oxygens_on_Hf": 0.45}}, "Si_O_Si_bridges": 40, "oxygens_on_one_Si": 16, "O_O_bonds": 0}, "structure_from_the_learned_potentials": {"cell_angstrom": [10.5, 10.5, 30.0], "elements": "O O Si O O O O O O O Si O O O Si Si O O Si Si O O Si Si O O Si O Si Si O Si Si Si Si Si O Si Si O Si O Si O O O O O Si O O O O O O Si O O O O O O O Si O O Si O O O O O Hf O O Hf O O O O O Hf Hf Hf O Hf O O O O Hf O O O Hf O O Hf Hf O O O O O O O Hf O O O Hf Hf Hf O O O O O O O O Hf O O O Hf Hf Hf O Hf O Hf O O Hf O O O O Hf Hf Hf O O Sr O Ba Sr O Sr O Sr Ba Ba O O O O O Ba", "tags": "0101110100101101000010010111110001110000000001010000111101111101111110002112122122111122222122111122112112122111211221212211211212222112112212211111111111111111", "positions_angstrom": [[8.918, 8.432, 8.621], [2.804, 0.646, 12.17], [9.775, 1.052, 7.388], [8.03, 9.992, 10.465], [10.3, 7.984, 10.813], [5.89, 0.582, 11.443], [4.837, 8.443, 8.219], [1.417, 5.963, 11.852], [6.283, 1.078, 8.835], [0.777, 1.049, 6.8], [5.694, 1.245, 12.971], [5.702, 6.305, 5.791], [0.943, 10.272, 10.595], [4.966, 6.729, 10.243], [7.134, 6.383, 6.663], [2.861, 2.001, 13.097], [3.78, 4.45, 5.536], [2.109, 9.531, 5.675], [1.842, 8.138, 6.517], [5.511, 2.351, 8.19], [10.439, 7.536, 13.436], [2.535, 3.349, 7.49], [4.111, 5.93, 6.187], [7.833, 3.831, 10.57], [6.579, 3.515, 7.967], [2.083, 8.512, 12.116], [0.466, 1.271, 10.218], [6.332, 4.489, 10.647], [0.752, 7.494, 12.063], [8.797, 8.42, 10.245], [4.159, 5.885, 7.811], [8.142, 3.76, 7.689], [2.794, 3.078, 9.059], [2.873, 3.896, 17.239], [5.387, 5.599, 11.365], [2.374, 4.692, 11.515], [8.94, 2.442, 7.088], [2.239, 0.499, 6.373], [9.228, 8.556, 7.031], [8.087, 7.658, 6.261], [5.133, 6.892, 8.654], [8.111, 5.044, 6.664], [3.501, 2.99, 6.225], [4.367, 2.756, 9.258], [4.866, 2.257, 6.715], [10.358, 2.022, 11.463], [2.849, 6.98, 5.868], [5.266, 7.57, 16.159], [3.508, 9.333, 8.549], [3.264, 0.193, 7.655], [6.653, 6.576, 8.205], [2.259, 8.384, 8.086], [7.808, 7.491, 11.051], [2.14, 3.375, 12.473], [4.484, 2.362, 13.06], [2.33, 9.892, 11.279], [0.204, 7.961, 6.573], [2.352, 4.374, 9.933], [7.723, 2.182, 10.693], [5.95, 6.225, 12.714], [5.391, 10.45, 13.855], [2.366, 1.664, 14.561], [8.663, 4.085, 9.2], [7.031, 0.777, 10.281], [3.476, 9.618, 10.136], [8.671, 4.22, 11.842], [6.819, 7.163, 15.839], [1.823, 1.92, 9.58], [2.006, 4.632, 16.129], [9.102, 10.183, 6.778], [2.8, 1.732, 5.443], [9.939, 0.973, 9.007], [10.376, 7.999, 24.131], [5.118, 10.371, 20.871], [1.383, 2.731, 20.377], [6.876, 2.751, 24.133], [1.62, 5.255, 20.913], [1.629, 4.045, 24.505], [3.376, 1.276, 22.743], [5.26, 7.88, 20.194], [10.374, 9.251, 22.547], [3.376, 2.75, 24.131], [5.206, 0.937, 18.872], [10.394, 9.183, 20.358], [5.247, 1.063, 16.996], [9.006, 2.37, 12.983], [8.626, 1.606, 24.557], [3.376, 6.527, 22.745], [6.877, 6.526, 22.745], [8.624, 9.294, 24.505], [8.626, 5.414, 23.032], [8.68, 10.388, 20.899], [10.377, 6.529, 22.741], [1.625, 1.604, 24.555], [1.878, 1.17, 19.209], [9.218, 3.705, 14.387], [4.453, 4.008, 16.93], [10.34, 4.037, 20.47], [3.376, 8.0, 24.132], [5.125, 1.604, 24.557], [1.684, 10.413, 20.883], [8.469, 7.908, 20.226], [10.375, 1.277, 22.745], [10.498, 0.238, 18.962], [7.022, 2.039, 13.428], [5.126, 6.854, 24.557], [1.514, 6.574, 19.225], [6.875, 9.25, 22.549], [10.375, 4.001, 22.551], [6.971, 10.242, 18.861], [6.816, 9.076, 20.495], [8.514, 1.166, 19.027], [6.877, 7.999, 24.132], [1.572, 7.918, 20.727], [8.92, 1.864, 17.314], [5.122, 4.045, 24.506], [8.622, 4.046, 24.507], [3.084, 7.606, 18.706], [6.876, 1.277, 22.745], [3.796, 2.165, 19.752], [8.628, 6.854, 24.557], [5.126, 0.164, 23.032], [7.212, 5.165, 18.791], [8.872, 2.735, 20.269], [3.376, 4.0, 22.547], [3.25, 3.88, 20.476], [7.029, 3.988, 20.356], [1.624, 0.164, 23.03], [5.104, 4.747, 20.733], [5.126, 5.414, 23.033], [5.125, 9.294, 24.505], [8.624, 0.165, 23.032], [6.875, 3.999, 22.549], [10.335, 5.233, 18.826], [3.442, 8.896, 20.324], [1.624, 9.295, 24.503], [10.49, 7.827, 18.692], [8.657, 5.236, 20.932], [3.376, 9.249, 22.548], [10.376, 2.75, 24.133], [8.714, 6.549, 18.788], [1.625, 5.415, 23.033], [1.624, 6.854, 24.557], [2.797, 4.82, 18.699], [0.382, 2.657, 15.702], [7.803, 7.36, 17.217], [3.863, 10.013, 15.718], [5.038, 6.23, 18.231], [7.494, 8.027, 14.641], [8.465, 5.921, 13.432], [3.925, 5.046, 11.878], [6.262, 8.621, 12.432], [4.221, 5.306, 14.593], [9.623, 9.305, 15.167], [6.818, 5.574, 15.489], [2.153, 2.43, 17.614], [6.626, 2.335, 19.291], [3.352, 10.275, 18.788], [9.733, 0.979, 14.174], [6.939, 2.997, 16.048]]}, "structure_after_r2SCAN": {"cell_angstrom": [10.5, 10.5, 30.0], "elements": "O O Si O O O O O O O Si O O O Si Si O O Si Si O O Si Si O O Si O Si Si O Si Si Si Si Si O Si Si O Si O Si O O O O O Si O O O O O O Si O O O O O O O Si O O Si O O O O O Hf O O Hf O O O O O Hf Hf Hf O Hf O O O O Hf O O O Hf O O Hf Hf O O O O O O O Hf O O O Hf Hf Hf O O O O O O O O Hf O O O Hf Hf Hf O Hf O Hf O O Hf O O O O Hf Hf Hf O O Sr O Ba Sr O Sr O Sr Ba Ba O O O O O Ba", "tags": "0101110100101101000010010111110001110000000001010000111101111101111110002112122122111122222122111122112112122111211221212211211212222112112212211111111111111111", "positions_angstrom": [[8.918, 8.432, 8.621], [2.844, 0.655, 12.224], [9.775, 1.052, 7.388], [8.046, 9.999, 10.459], [10.353, 7.998, 10.793], [5.936, 0.603, 11.451], [4.837, 8.443, 8.219], [1.448, 5.964, 11.843], [6.283, 1.078, 8.835], [0.777, 1.049, 6.8], [5.774, 1.26, 12.981], [5.702, 6.305, 5.791], [0.943, 10.317, 10.668], [4.986, 6.747, 10.248], [7.134, 6.383, 6.663], [2.963, 2.024, 13.124], [3.78, 4.45, 5.536], [2.109, 9.531, 5.675], [1.842, 8.138, 6.517], [5.511, 2.351, 8.19], [10.545, 7.574, 13.421], [2.535, 3.349, 7.49], [4.111, 5.93, 6.187], [7.83, 3.84, 10.56], [6.579, 3.515, 7.967], [2.149, 8.519, 12.079], [0.474, 1.299, 10.207], [6.323, 4.481, 10.629], [0.82, 7.507, 12.027], [8.838, 8.435, 10.239], [4.159, 5.885, 7.811], [8.142, 3.76, 7.689], [2.794, 3.078, 9.059], [3.07, 4.17, 17.204], [5.411, 5.606, 11.353], [2.412, 4.689, 11.534], [8.94, 2.442, 7.088], [2.239, 0.499, 6.373], [9.228, 8.556, 7.031], [8.087, 7.658, 6.261], [5.133, 6.892, 8.654], [8.111, 5.044, 6.664], [3.501, 2.99, 6.225], [4.367, 2.756, 9.258], [4.866, 2.257, 6.715], [10.382, 2.111, 11.418], [2.849, 6.98, 5.868], [5.514, 7.882, 16.185], [3.508, 9.333, 8.549], [3.264, 0.193, 7.655], [6.653, 6.576, 8.205], [2.259, 8.384, 8.086], [7.873, 7.5, 11.068], [2.198, 3.382, 12.519], [4.577, 2.385, 13.038], [2.36, 9.935, 11.289], [0.204, 7.961, 6.573], [2.368, 4.362, 9.957], [7.743, 2.194, 10.686], [6.006, 6.252, 12.683], [5.446, 10.464, 13.853], [2.527, 1.721, 14.62], [8.663, 4.085, 9.2], [7.055, 0.792, 10.268], [3.486, 9.664, 10.129], [8.657, 4.262, 11.828], [7.021, 7.411, 15.766], [1.84, 1.904, 9.566], [2.178, 4.893, 16.102], [9.102, 10.183, 6.778], [2.8, 1.732, 5.443], [9.939, 0.973, 9.007], [10.683, 8.29, 24.104], [5.416, 10.671, 20.85], [1.68, 3.046, 20.374], [7.182, 3.042, 24.106], [1.919, 5.574, 20.887], [1.935, 4.335, 24.478], [3.682, 1.567, 22.716], [5.554, 8.182, 20.173], [10.681, 9.541, 22.52], [3.682, 3.041, 24.104], [5.498, 1.246, 18.85], [10.686, 9.495, 20.319], [5.502, 1.342, 16.982], [9.08, 2.458, 12.968], [8.933, 1.896, 24.53], [3.682, 6.818, 22.718], [7.184, 6.817, 22.718], [8.931, 9.585, 24.478], [8.933, 5.704, 23.005], [8.974, 10.681, 20.88], [10.683, 6.819, 22.714], [1.931, 1.894, 24.528], [2.166, 1.485, 19.205], [9.292, 3.826, 14.353], [4.642, 4.268, 16.867], [10.638, 4.358, 20.439], [3.683, 8.291, 24.105], [5.432, 1.895, 24.53], [1.983, 10.71, 20.868], [8.742, 8.213, 20.13], [10.682, 1.568, 22.718], [10.788, 0.558, 18.962], [7.125, 2.019, 13.441], [5.433, 7.145, 24.53], [1.802, 6.89, 19.193], [7.182, 9.54, 22.522], [10.682, 4.292, 22.524], [7.258, 10.555, 18.84], [7.108, 9.376, 20.462], [8.799, 1.48, 18.997], [7.184, 8.29, 24.105], [1.866, 8.224, 20.696], [9.175, 2.141, 17.282], [5.428, 4.335, 24.479], [8.929, 4.337, 24.48], [3.391, 7.889, 18.681], [7.183, 1.568, 22.718], [4.078, 2.48, 19.72], [8.935, 7.144, 24.53], [5.432, 0.454, 23.005], [7.517, 5.507, 18.78], [9.175, 3.061, 20.211], [3.682, 4.291, 22.52], [3.542, 4.191, 20.442], [7.34, 4.31, 20.321], [1.931, 0.455, 23.003], [5.403, 5.043, 20.7], [5.432, 5.705, 23.006], [5.432, 9.585, 24.478], [8.931, 0.456, 23.005], [7.182, 4.29, 22.522], [10.62, 5.549, 18.79], [3.739, 9.194, 20.294], [1.93, 9.585, 24.476], [10.798, 8.159, 18.648], [8.967, 5.536, 20.925], [3.683, 9.539, 22.521], [10.683, 3.041, 24.106], [9.017, 6.88, 18.675], [1.932, 5.705, 23.006], [1.931, 7.144, 24.53], [3.045, 5.102, 18.662], [0.57, 2.866, 15.624], [8.124, 7.634, 17.068], [4.037, 10.232, 15.83], [5.318, 6.464, 18.17], [7.628, 8.199, 14.491], [8.537, 6.043, 13.333], [3.958, 5.065, 11.892], [6.26, 8.665, 12.339], [4.316, 5.567, 14.571], [9.777, 9.422, 15.035], [6.949, 5.814, 15.496], [2.364, 2.711, 17.597], [6.911, 2.658, 19.263], [3.64, 10.577, 18.779], [9.915, 1.138, 14.154], [7.145, 3.237, 15.995]]}, "run_times": ["melt and quench of 2 cells with the learned potential PET-MAD, 64 runs (160 atoms): 2,020 to 5,320 s each on 4 vCPUs (AMD EPYC, Intel Xeon).", "r²SCAN relaxation, 127 runs (160 atoms): 115 to 1,219 s each on 16 vCPUs (AMD EPYC, Intel Xeon).", "HSE06 single point, 4 runs (160 atoms): 393 to 486 s each on 16 vCPUs (AMD EPYC)."]}